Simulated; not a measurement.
{"formula": "K4GeO4", "space_group": "P-1", "property": "spin–orbit splittings at the band edges", "method": {"name": "r²SCAN with spin–orbit coupling", "program": "dft", "known_error": "In our tests on 11 semiconductors with no atom heavier than tellurium, r²SCAN's split-off energies were typically 5% under the measured ones (in Carrier and Wei, arXiv:cond-mat/0403409), while its gaps are usually too narrow, and its spin splittings have had only one test against measurement (Sakano et al., arXiv:1205.3005)."}, "notes": ["The bands, and so the gap, were made self-consistent with spin–orbit coupling, with no atom moved.", "The crystal has an inversion, which with time reversal keeps every level twofold, so no band's spins are split.", "Coordinates of k are in the reciprocal axes of the conventional cell.", "The remaining notes are on the crystal's structure and ground state.", "The gap in r²SCAN is typically 20 to 30% too narrow, by our tests."], "values": {"r²SCAN_gap_without_the_coupling_eV": 3.51, "r²SCAN_gap_with_the_coupling_eV": 3.51, "valence_top_at": "zone-boundary point k = (0.5, 0.5, 0)", "conduction_bottom_at": "Γ", "valence_spin_splitting_meV": 0, "valence_spin_splitting_coefficient_α_eV_Å": 0, "conduction_spin_splitting_meV": 0, "conduction_spin_splitting_coefficient_α_eV_Å": 0}, "structure": {"cell": {"a": 6.319, "b": 6.419, "c": 9.308, "alpha": 72.42, "beta": 80.19, "gamma": 66.5}, "sites": [["K", "2i", 0.2175, 0.4641, 0.1254], ["K", "2i", 0.2466, 0.2701, 0.5367], ["K", "2i", 0.2504, 0.9177, 0.3474], ["K", "2i", 0.2803, 0.0023, 0.9428], ["Ge", "2i", 0.2626, 0.6579, 0.7487], ["O", "2i", 0.0435, 0.7926, 0.8767], ["O", "2i", 0.1105, 0.6693, 0.6015], ["O", "2i", 0.4337, 0.3634, 0.8398], ["O", "2i", 0.4415, 0.8268, 0.6849]], "relaxed_in": "r²SCAN", "starting_structure": "a measured one from the Crystallography Open Database"}, "ground_state": {"method": "r²SCAN", "program": "dft", "energy_above_hull_meV_per_atom": 0, "magnetic_order": "none"}, "notes_on_the_results": {"notes": ["Without the coupling, neither edge is a threefold level that lies clear of the other bands, so no split-off energy is given."]}, "run_times": {"this_property": ["r²SCAN+SOC single point with band energies (18 atoms, 32 k-points, with a search for the band edges over many further k-points): 24 s on 16 vCPUs (AMD EPYC)."]}}